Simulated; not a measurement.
{"property": "capture of carriers at a defect's level", "host": "4H-SiC", "formula": "SiC", "space_group": "P6_3mc", "defect": "an interstitial Rh", "symbol": "Rh_i", "level": "(0/-1)", "series": ["Capture at the levels of Rh_i in 4H-SiC", "Capture at the (0/-1) level of Rh_i in 4H-SiC, alone and with a neighbouring defect", "Capture at the (0/-1) level of interstitials in 4H-SiC", "Capture at the (0/-1) level of interstitial Rh, in several hosts"], "method": "Every value is calculated by DFT, and not measured, in our plane-wave PAW DFT code. Each is under its method's name: the screened hybrid HSE06; DD-r²SCAN, which is r²SCAN with a share of 1/ε∞ = 0.151 of unscreened exact exchange; the middle-range hybrid HISS; or plain r²SCAN, whose gap is too narrow. The cell has 160 sites, on r²SCAN's lattice, with a shifted 2×2×2 k-mesh and smooth cutoffs centred on 390 eV (HSE06 and HISS) and 450 eV (DD-r²SCAN and r²SCAN). Each charge's start came from a search of many sites, shapes and spins in r²SCAN and HSE06. HSE06 relaxed those starts. To find two states that a downhill path joins, one charge's structure is then given the other charge and relaxed. Each method relaxed both states at those spins, and followed each along the line through the minima, with closed shells kept unpolarised. Lower electronic states were searched for at both minima's structures, and not at the other points. The points take a looser SCF tolerance than the default, which moved a test's energy by under 0.2 meV. Where the carrier leaves its orbital on the defect, the difference of the two curves is extended as a straight line. Levels have Kumagai and Oba's correction (Phys. Rev. B 89, 195205), and count from that method's own band edges. The ions beyond the cell are added, as a second vibration that a point charge displaces, to the relaxation energies, Huang–Rhys factors, light, barriers and cross-sections. Cross-sections follow Alkauskas, Yan and Van de Walle (Phys. Rev. B 90, 075202), on each method's anharmonic curves. All take HSE06's electron–phonon coupling with the bands within 26 meV of the edge, uncorrected for the cell's charge, and a point charge's Sommerfeld factor at HSE06's harmonic mean mass. That analysis is by our own code. There is no spin–orbit coupling, dispersion term, vibrational entropy or narrowing of the gap by vibrations.", "lab_check": {"result": "This kind missed most of the marks that were set before it was compared with measurements. Only its levels passed. The figures are HSE06's, mostly for Si, Ge and GaN, and no gate oxide or silicon nitride was checked.", "levels": "Passed in HSE06 and DD-r²SCAN, and missed in the other two. 55 of 57 were found, and missed by 0.13 eV on average (10% of the gap), and by up to 0.67. DD-r²SCAN's missed by 0.13, HISS's by 0.18 and r²SCAN's by 0.28. Differences within a host missed by 0.14 eV, which is 90% of their mean size, though those over 0.2 eV had the right sign in 93% of pairs. The only three in oxides (Ga₂O₃ and ZnO) were all about 0.4 eV too shallow (34 to 71% of their depth). HSE06's gaps of GaN and AlN are 8% too narrow, and the other hybrids' 5 to 16% too wide. Oxides' gaps may be further off.", "relaxation_energies": "Missed. 20 were too large by 0.17 eV on average (53% of the measured mean), as an offset and not a factor, and the other hybrids' were larger still. In GaN about 0.07 eV of that comes from how the measured ones are defined. Changes within a host were good to 28%, and those over 0.1 eV had the right sign in 96% of pairs. Ten phonon energies were 37% too low, largely as they leave out the ions beyond the cell.", "light": "Missed. All 16 energies were too low, by 0.45 eV on average (17%; DD-r²SCAN's missed by 12% and HISS's by 11%) and by up to 1.3 in ZnO, though changes over 0.2 eV within a host all had the right sign. Ten widths in GaN were within 11% on average, but their order was unreliable.", "cross_sections": "Missed badly. 30 of 44 got a value. The 16 that release under three times their relaxation energy were off by a median factor of 10, and by up to 10⁵. The other 14 were off by a median factor of about 6,000, and by up to 10¹⁰ or more, nearly all too low, as were all 7 at attractive centres.", "barriers": "Missed. The cross-sections' own had a value for only 11, which missed by 0.02 eV on average, or as much as their size. Of the 16 classical barriers on the curves, 8 were under 0.1 eV, and the rest were 0.12 to 2.3 eV. So a high barrier or a small cross-section here doesn't show that the real capture is slow."}, "known_error": "A random sample, of 69 levels of 25 defects, was repeated in HSE06 in a cell about twice as large, at one k-point. In gaps over 2 eV the levels moved by 0.3% of the gap on average, the relaxation energies by 1.5% of their mean and the barriers by 5% of theirs. In narrower gaps those were 1.3%, 7% and 27%, the last mostly in a few cases. Cross-sections typically moved under twofold, but at worst by over 10⁵ (in Ge). By the later, fuller set of those repeats, about one in nine distances between the minima, and one in seven Huang–Rhys factors, moved by 10% or more. Searching 26 crossings in all coordinates changed their barriers by about 20% of their mean, and lowered 5 by over 0.1 eV. In a small cell, VASP's HSE06 repeated 172 sums of the two relaxation energies to 0.3% of their mean in the wider gaps, and to 0.5% in the narrower. In one more it ended in another electronic state, and was 55% higher. A barrier that rests on an extended curve is rough. Searching 47 defects again, with three times the random moves, found a state that was over 0.1 eV lower at 5 of their 154 stable charges (3%), all in oxides.", "definitions": "Q is the mass-weighted distance along the straight line from the higher charge's minimum (x = 0) to the lower's (x = 1). A charge's relaxation energy is its energy at the other's structure above its own minimum. Its phonon energy is from the cell's curvature along Q about that minimum, and its Huang–Rhys factor counts the phonons in its relaxation. A barrier on the curves is the least classical energy at which the two states meet, with the carrier at its band's edge. Tunnelling or a crossing off the line can make a real activation energy far lower, and a repulsive centre's field adds to it. Marcus's is (released − λ)²/4λ, for the mean relaxation energy λ, where the two are within twofold. A capture is inverted if it releases more than the final charge's relaxation energy. Light's energies are vertical ones, between the level and that band's edge. They're given where they lie in the gap and both charges keep the carrier on the defect, and don't show that it glows. A width is at half height, for a Gaussian. It takes one vibration along the line for all those in the cell, and so is narrower than they would give wherever soft and stiff ones both take part. A cross-section is for direct capture by many phonons alone, into one final structure, and is the coefficient over √(3kT/m), with the density-of-states mass. It leaves out capture through excited or hydrogen-like states, other vibrations, Auger capture and light, so a real one can be far larger. The carrier is taken to be in its band, though many oxides trap holes by themselves. A host's atom between the sites, with an empty site beside it, has sometimes just swung aside by about 1 Å, with its bonds whole. A small v is a vacancy.", "notes_with_values_in_HSE06_unless_they_name_another_method": ["Some of these results are doubtful; see the notes after them."], "band_gap_eV": {"HSE06": 3.14, "DD-r²SCAN": 3.5, "HISS": 3.68, "r²SCAN": 2.61}, "level_above_valence_band_eV": {"HSE06": 1.65, "DD-r²SCAN": 1.84, "HISS": 2.03, "r²SCAN": 1.34}, "distance_between_the_minima_u½Å": {"HSE06": 3.8, "DD-r²SCAN": 3.84, "HISS": 3.91, "r²SCAN": 3.85}, "longest_move_of_an_atom_Å": {"HSE06": 0.37, "DD-r²SCAN": 0.38, "HISS": 0.37, "r²SCAN": 0.38}, "part_of_each_relaxation_energy_from_ions_beyond_the_cell_eV": 0.09, "states": [{"charge": 0, "net_spin_μB": 1, "structure_in_HSE06": "One Rh lies between the sites, with 4 C at 1.96 to 2.21 Å and 6 Si at 2.14 to 2.57 Å. Of the host's other atoms, these have drawn apart: C–Si from 1.89 to 2.66 Å.", "relaxation_energy_eV": {"HSE06": 0.73, "DD-r²SCAN": 0.77, "HISS": 0.83, "r²SCAN": 0.7}, "phonon_energy_meV": {"HSE06": 26, "DD-r²SCAN": 26, "HISS": 26, "r²SCAN": 26}, "Huang_Rhys_factor": {"HSE06": 26.0, "DD-r²SCAN": 27.0, "HISS": 29.0, "r²SCAN": 24.0}}, {"charge": -1, "net_spin_μB": 0, "structure_in_HSE06": "One Rh lies between the sites, with 4 C at 2.08 to 2.10 Å and 6 Si at 2.27 to 2.29 Å.", "relaxation_energy_eV": {"HSE06": 0.61, "DD-r²SCAN": 0.63, "HISS": 0.68, "r²SCAN": 0.55}, "phonon_energy_meV": {"HSE06": 31, "DD-r²SCAN": 31, "HISS": 32, "r²SCAN": 30}, "Huang_Rhys_factor": {"HSE06": 18.0, "DD-r²SCAN": 18.0, "HISS": 19.0, "r²SCAN": 16.0}}], "electron_capture": {"reaction": "Rh_i(0) + e⁻ → Rh_i(-1)", "centre": "neutral", "energy_released_eV": {"HSE06": 1.49, "DD-r²SCAN": 1.67, "HISS": 1.65, "r²SCAN": 1.26}, "barrier_on_the_curves_eV": {"HSE06": "not found, as the level stops moving", "DD-r²SCAN": "not found, as the level stops moving", "HISS": "not found, as the level stops moving", "r²SCAN": "not found, as the level stops moving"}, "Marcus's_barrier_eV": {"HSE06": 0.25, "DD-r²SCAN": 0.33, "HISS": 0.27, "r²SCAN": 0.17}, "emitted_light_eV": {"HSE06": 0.87, "DD-r²SCAN": 1.04, "HISS": 0.98, "r²SCAN": 0.72}, "its_width_at_0_K_eV": {"HSE06": 0.28, "DD-r²SCAN": 0.28, "HISS": 0.29, "r²SCAN": 0.27}, "absorbed_light_that_frees_the_carrier_eV": {"HSE06": 2.22, "DD-r²SCAN": 2.44, "HISS": 2.49, "r²SCAN": 1.96}, "no_cross_section": "The curves give none."}, "hole_capture": {"reaction": "Rh_i(-1) + h⁺ → Rh_i(0)", "centre": "attractive", "energy_released_eV": {"HSE06": 1.65, "DD-r²SCAN": 1.84, "HISS": 2.03, "r²SCAN": 1.34}, "barrier_rests_on_an_extended_curve_in": "HSE06, DD-r²SCAN, HISS and r²SCAN", "Marcus's_barrier_eV": {"HSE06": 0.36, "DD-r²SCAN": 0.46, "HISS": 0.54, "r²SCAN": 0.21}, "emitted_light_eV": {"HSE06": 0.92, "DD-r²SCAN": 1.07, "HISS": 1.19, "r²SCAN": 0.65}, "absorbed_light_that_frees_the_carrier_eV": {"HSE06": 2.27, "DD-r²SCAN": 2.47, "HISS": 2.7, "r²SCAN": 1.89}, "doubts_on_the_cross_section": "With the coupling at Rh_i(-1) instead, HSE06 gives 8e-19 cm², though that coupling may be another orbital's. An attractive centre often captures much faster through its hydrogen-like states.", "direct_multiphonon_cross_section_at_300_K_cm²": {"HSE06": 2e-17, "DD-r²SCAN": 2.2e-18, "HISS": 2.6e-19, "r²SCAN": 1.4e-15}, "its_range_among_the_hybrids_in_decades": 1.9, "in_HSE06": {"coupling_eV_per_u½Å": 0.019, "coupling_taken_at": "Rh_i(0)", "Sommerfeld_factor_at_300_K": 13.0, "coefficient_at_300_K_cm³_per_s": 1.9e-10, "cross_section_cm²": {"150 K": 2.1e-17, "450 K": 2.9e-17}, "its_activation_energy_near_300_K_eV": 0.01}}, "agreement_between_methods": {"the_level_lies": {"in the gap's upper half": "HSE06, DD-r²SCAN, HISS and r²SCAN"}, "the_electron's_capture_is": {"inverted": "HSE06, DD-r²SCAN, HISS and r²SCAN"}, "the_hole's_capture_is": {"inverted": "HSE06, DD-r²SCAN, HISS and r²SCAN"}, "range_of_λ_among_the_hybrids_as_percent_of_its_mean": 12}, "atoms_in_HSE06": {"orbital_that_takes_the_carrier": "By Löwdin's projections at x = 0.5 and one k-point, which can make like atoms differ, it has 28% on C1 (mostly p), 28% on Rh1 (mostly d) and 6% on Si1 (mostly p), and 4% on the half of the atoms that is furthest from the defect.", "bonds_and_near_distances_that_change_most_Å_from_0_to_-1": ["C1–Si1 2.660 → 2.019", "Rh1–Si6 2.568 → 2.292", "Si1–Rh1 2.138 → 2.266", "C1–Rh1 1.960 → 2.076", "C4–Rh1 2.211 → 2.098", "C3–Rh1 2.185 → 2.082"], "columns": "atom | place at x = 0, in Å from the defect's middle | move to x = 1, in Å | moments at x = 0 and 1, in μB | Bader charges likewise", "nearest_atoms": ["Rh1 | 0.00 0.00 0.00 | 0.10 0.23 -0.16 | 0.27 0.00 | -0.90 -1.07", "C1 | -1.85 -0.54 0.34 | 0.25 -0.21 0.17 | 0.31 0.00 | -2.16 -2.62", "C2 | 1.88 -0.68 0.47 | -0.06 -0.06 0.05 | 0.02 0.00 | -2.64 -2.63", "Si1 | 0.37 -1.72 1.21 | -0.26 0.10 -0.07 | 0.03 0.00 | 2.67 2.76", "C3 | 0.12 2.14 0.44 | -0.01 0.06 0.07 | 0.03 0.00 | -2.69 -2.63", "C4 | 0.12 0.28 -2.19 | 0.00 -0.04 -0.07 | 0.02 0.00 | -2.70 -2.64", "Si2 | -1.54 1.21 1.14 | 0.03 -0.05 0.00 | 0.03 0.00 | 2.80 2.76", "Si3 | -1.54 -0.68 -1.56 | 0.04 -0.02 0.06 | 0.02 0.00 | 2.82 2.77", "Si4 | 1.73 1.17 1.13 | 0.00 0.00 0.01 | 0.01 0.00 | 2.79 2.77", "Si5 | 1.72 -0.68 -1.51 | 0.00 -0.01 0.01 | 0.01 0.00 | 2.81 2.78", "Si6 | 0.11 2.08 -1.50 | 0.00 0.01 0.00 | 0.01 0.00 | 2.84 2.78"]}, "curves_in_HSE06": {"columns": "x | Q in u½Å | the cell's energy in eV above its own minimum, of Rh_i(0) | of Rh_i(-1). Brackets mark a point that the curve leaves out, as one charge's electrons are changing their state there or before it, and a dash one that wasn't obtained.", "points": ["-1.30 | -4.96 | 2.576 | 3.294", "-0.97 | -3.69 | 1.402 | 2.178", "-0.66 | -2.51 | 0.618 | 1.408", "-0.39 | -1.47 | 0.199 | 0.936", "0.00 | 0.00 | 0.000 | 0.525", "0.25 | 0.95 | 0.063 | 0.355", "0.50 | 1.90 | 0.217 | 0.208", "0.75 | 2.85 | 0.420 | 0.072", "1.00 | 3.80 | (0.643) | 0.000", "1.38 | 5.26 | (1.054) | 0.392", "1.46 | 5.54 | – | 0.615", "1.63 | 6.19 | – | 1.456", "1.77 | 6.74 | – | 2.679"]}, "host_crystal": {"primitive_cell_Å": ["3.0779 0.0000 0.0000", "-1.5390 2.6655 0.0000", "0.0000 0.0000 10.0772"], "supercell_matrix": [[0, 4, 0], [2, -1, -1], [-5, -2, 0]], "nearest_image_Å": 12.3, "means_over_directions_in_r²SCAN": {"optical_permittivity": 6.64, "static_permittivity": 10.0, "mean_longitudinal_optical_phonon_meV": 121}, "masses_of_one_band_and_valley_in_HSE06": {"electron": {"density_of_states": 0.35, "harmonic_mean": 0.34}, "hole": {"density_of_states": 1.6, "harmonic_mean": 0.68}}}, "notes_on_the_results": {"notes_with_values_in_HSE06_unless_they_name_another_method": ["In HSE06, DD-r²SCAN, HISS and r²SCAN the level stops moving along the line before it reaches the conduction band. An excited state, which an extended curve may follow, or other motions could still take it there, so this doesn't show that electrons are captured slowly.", "In HSE06, DD-r²SCAN, HISS and r²SCAN the carrier changes its orbital on the defect between the minima. The curves keep to one orbital, so barriers beyond that change are less sure."]}, "run_times": ["HSE06 relaxation and search for lower electronic states in our DFT code, 3 runs (161 atoms): 21 to 27 s each on one H100.", "HSE06 in our DFT code: both charges' relaxations, the points of both curves, and the searches for lower electronic states (161 atoms): 207 s on one H100.", "HSE06 relaxation of the perfect supercell, and band edges in the primitive cell, in our DFT code (160 atoms): 12 s on one H200.", "HSE06 electron–phonon couplings with the band edges in our DFT code (161 atoms): 113 s on one H100.", "DD-r²SCAN in our DFT code: both charges' relaxations, the points of both curves, and the searches for lower electronic states (161 atoms): 305 s on one H100.", "DD-r²SCAN relaxation of the perfect supercell, and band edges in the primitive cell, in our DFT code (160 atoms): 13 s on one H200.", "HISS in our DFT code: both charges' relaxations, the points of both curves, and the searches for lower electronic states (161 atoms): 243 s on one H100.", "HISS relaxation of the perfect supercell, and band edges in the primitive cell, in our DFT code (160 atoms): 33 s on one H200.", "r²SCAN in our DFT code: both charges' relaxations, the points of both curves, and the searches for lower electronic states (161 atoms): 1,776 s on 32 vCPUs (AMD EPYC 9755).", "r²SCAN relaxation of the perfect supercell, and band edges in the primitive cell, in our DFT code (160 atoms): 23 s on 32 vCPUs (AMD EPYC)."]}